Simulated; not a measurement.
{"formula": "Sr2CuZn5", "space_group": "Cmcm", "property": "optical response and colour of a metal", "method": {"name": "r²SCAN", "program": "dft", "known_error": "In our tests on 21 metals, its reflectance near 633 nm missed the measured one by 4 percentage points in the median, but by 19 to 28 in copper, TiN and AuAl₂, and in an earlier test by 38 in VN."}, "notes": ["The spectrum is that of independent particles, without local fields or spin–orbit coupling. The free electrons' damping isn't calculated, but taken as 0.1 eV. The transitions between bands are smeared by 0.1 eV, and their lifetimes, which would smooth peaks and dips, are left out.", "A reflectance is a flat surface's at normal incidence, and the colour is that of its mirror reflection in daylight. They and ε are means over polarisations. The film is free-standing and has that mean ε, and the sunlight is AM1.5G. The sphere is far smaller than the wavelength, and a value for a range is a mean over photon energy.", "The lowest plasmon is taken as the first energy at which ε₁ rises through zero with an ε₂ under 2, or under 5 if that zero is sharp. The strongest peak of energy loss can lie far higher. Over 8 eV ε₁ often grazes zero, so the plasmon can be many eV wide, and another zero could have counted. Its energy hasn't been tested against measurement."], "values": {"unscreened_plasma_energy_of_free_electrons_eV": 3.73, "least_unscreened_plasma_energy_over_polarisations_eV": 3.21, "polarisation_of_plasmon_and_onset": "along c", "lowest_plasmon_eV": 10.63, "interband_onset_eV": null, "reflectance_percent": {"450 nm": 67, "550 nm": 67, "633 nm": 72, "650 nm": 72}, "permittivity_at_633_nm": {"ε1": -13, "ε2": 14}, "interband_ε2": {"0.5 eV": 105, "0.75 eV": 76, "1 eV": 51, "1.25 eV": 35, "1.5 eV": 23, "2 eV": 13, "3 eV": 6.5, "5 eV": 3.8}, "plasmonic_quality_−ε1/ε2_at_633_nm": 0.94, "colour_CIELAB": {"L*": 86, "a*": 1, "b*": 2, "C*": 2}, "sunlight_absorbed_by_an_opaque_piece_percent": 28, "daylight_through_a_10_nm_film_percent": 30, "width_of_hyperbolic_range_eV": 0.0, "absorption_of_a_small_sphere_in_water_um2_per_um3": {"400 to 700 nm": 21, "700 to 1350 nm": 3.6}, "mean_interband_ε2_from_800_to_2500_nm": 55}, "structure": {"cell": {"a": 4.501, "b": 16.62, "c": 9.026}, "sites": [["Sr", "4a", 0, 0, 0], ["Sr", "4c", 0, 0.2022, 0.25], ["Cu", "4c", 0, 0.5613, 0.25], ["Zn", "4c", 0, 0.4074, 0.25], ["Zn", "8f", 0, 0.182, 0.6111], ["Zn", "8f", 0, 0.3481, 0.5176]], "relaxed_in": "r²SCAN", "starting_structure": "a calculated one from the Alexandria database"}, "ground_state": {"method": "r²SCAN", "program": "dft", "energy_above_hull_meV_per_atom": 62, "magnetic_order": "none"}, "notes_on_the_results": {"notes": ["The free electrons' plasma energy is 3.73 eV (3.9 along a, 3.2 along b and 4.0 along c). The plasmon is given for light polarised along c, where the crystal conducts best. With the transitions between bands, the lowest plasmon lies at 10.63 eV, where that polarisation's ε₁ rises through zero and ε₂, with the free electrons' part, is 0.63.", "For light polarised along c, the ε₂ of the transitions between bands is already over 1 at 0.3 eV, the lowest energy that is looked at, so no onset is given. A clear window, in which it stays under 1 just above the plasmon, is looked for only where the plasmon lies under 5 eV.", "At 633 nm, by axis, ε is −7.9 + 19i along a, −13 + 13i along b and −18 + 9.3i along c. Depending on the polarisation, it reflects 62% along a, 71% along b and 82% along c, a contrast of 20 points.", "The absorption of a small sphere of it in water has no strong, clear peak between 0.5 and 5 eV, but rises to 130 μm² per μm³ by 5 eV. The sphere's plasmon needs ε₁ near −3.5 and a small ε₂."]}, "run_times": {"this_property": ["r²SCAN single point with independent-particle optics (16 atoms, 192 k-points, 96-point k-mesh for the optics, 218 bands, k·p interpolation between the k-points): 60 s on 16 vCPUs (Intel Xeon)."]}}